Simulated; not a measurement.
{"material": "amorphous HfO₂ on GaP", "family": "amorphous insulators on silicon, germanium and other cubic channels", "design": {"channel": "GaP", "host": "Hf", "guest": null, "share": 0.5, "nitrogen": 0}, "what": "one periodic stack of amorphous HfO₂ and GaP(001), with two interfaces", "formula": "Ga48Hf38O88P40", "method": "A stack is periodic, with two abrupt interfaces on GaP(001), and has no native oxide, interlayer, hydrogen or fixed charge. Both of the channel's faces end in Ga. The insulator has just enough extra anions to take the electrons of the faces' cut bonds. The insulator was melted and quenched between the faces by the learned potential PET-MAD, with every mass set to 25 u, under restraints that keep the channel whole, its back bonds free of anions, the anions apart and the film unpolarised. Then r²SCAN relaxed it for up to about eight steps at one k-point, with the channel's inner planes held, and lined up the two sides by the potentials at their atoms. The insulator's edges are medians over 6 cells of the glass alone, which PET-MAD quenched and r²SCAN relaxed. They are from PBE0 with 1/ε∞ of exact exchange, in one snapshot of PET-MAD's zero-point and 300 K vibrations. The channel's edges are HSE06's at r²SCAN's lattice, with the valence edge raised as spin–orbit coupling raises r²SCAN's. The code is our DFT code, but for the channel's lattice and spin–orbit shift and the glass's ε∞, which are VASP's.", "check_against_measurements": {"summary": "This method failed its check, against internal photoemission from one group on 12 channels and photoemission from seven groups on silicon. Between channels, a change in the insulator's conduction edge over the channel's valence edge was 0.68 eV off (root mean square), where 0.5 was allowed and predicting no change gives 0.70. A change of insulator was 0.69 eV off for electrons, against 0.64, and 0.87 for holes, against 0.92. Without silica, both were about twice as far off as predicting no change. Against internal photoemission, the conduction edges of insulators other than silica lay 0.5 eV too low on silicon, on average, and 0.5 eV too high on germanium. Barriers for holes were 0.7 eV too high on average, and Al₂O₃'s and HfO₂'s on silicon 0.9 to 2.3 eV too high. Nine of the alloy channels weren't compared, SiGe among them. The channel's gap, which the barrier for electrons subtracts, is unchecked, as are the density, the permittivity and the bonds.", "properties": {}}, "caveats": ["The potential feels no long-range field, and it sets where the ions near the interface end up, and so the interface's dipole. Melting eight pairs again in r²SCAN moved their mean barriers by up to 0.7 eV, and the standard errors leave that out.", "A stack has a gap if r²SCAN gives it over 0.3 eV at its one k-point. The others are averaged in, and the mean is unsound if they are the majority.", "By our own rule, a cell is partly crystallised if its cations' strongest Bragg peak is over half a perfect crystal's. Glassy ones have 0.15 to 0.4 of it, and some lie between.", "The hybrid's gaps of these glasses can miss those of real films by about 2 eV either way. Silica's is 9.9 eV against a measured 8.9 (Afanas'ev and Stesmans, 2000)."], "this_stack": {"electron_barrier_ev": 1.943, "hole_barrier_ev": 2.052, "r2scan_gap_at_one_k_point_ev": 2.369}, "mean_of_all_stacks": {"electron_barrier_ev": 1.672, "hole_barrier_ev": 2.322, "percent_with_a_gap": 100.0}, "partly_crystallised": false, "strongest_bragg_peak_of_the_cations": 0.307, "mean_atom_of_the_channel_faces": {"bonds_to_insulator_anions": 2.0, "bonds_to_insulator_cations": 0.0, "bonds_along_the_face": 0.0, "share_with_under_four_bonds": 0.0}, "largest_force_left_ev_angstrom": 0.306, "quench_ps": 13.8, "structure_from_learned_potential": {"lattice_angstrom": [[10.9, 0.0, 0.0], [0.0, 10.9, 0.0], [0.0, 0.0, 30.036]], "sites_fractional": [["Ga", 0.025, 0.012, 0.4575], ["Ga", 0.2373, 0.2302, 0.4538], ["Ga", 0.0086, 0.5143, 0.4497], ["Ga", 0.2425, 0.738, 0.4573], ["Ga", 0.5124, 0.0138, 0.451], ["Ga", 0.7353, 0.2203, 0.4552], ["Ga", 0.5265, 0.5331, 0.4501], ["Ga", 0.7413, 0.7532, 0.4506], ["P", 0.125, 0.3716, 0.4098], ["P", 0.3741, 0.125, 0.4071], ["P", 0.1322, 0.8764, 0.4112], ["P", 0.3772, 0.6315, 0.4088], ["P", 0.63, 0.3736, 0.4123], ["P", 0.8792, 0.1172, 0.4112], ["P", 0.6258, 0.8811, 0.4054], ["P", 0.8708, 0.6261, 0.4076], ["Ga", 0.9983, 0.249, 0.364], ["Ga", 0.2524, 0.9991, 0.3627], ["Ga", 0.0016, 0.7519, 0.3641], ["Ga", 0.2506, 0.4997, 0.364], ["Ga", 0.5004, 0.2532, 0.3639], ["Ga", 0.7535, 0.0009, 0.3622], ["Ga", 0.5006, 0.7547, 0.3622], ["Ga", 0.7504, 0.4973, 0.363], ["P", 0.125, 0.125, 0.3175], ["P", 0.375, 0.375, 0.3175], ["P", 0.125, 0.625, 0.3175], ["P", 0.375, 0.875, 0.3175], ["P", 0.625, 0.125, 0.3175], ["P", 0.875, 0.375, 0.3175], ["P", 0.625, 0.625, 0.3175], ["P", 0.875, 0.875, 0.3175], ["Ga", 0.0, 0.0, 0.2722], ["Ga", 0.25, 0.25, 0.2722], ["Ga", 0.0, 0.5, 0.2722], ["Ga", 0.25, 0.75, 0.2722], ["Ga", 0.5, 0.0, 0.2722], ["Ga", 0.75, 0.25, 0.2722], ["Ga", 0.5, 0.5, 0.2722], ["Ga", 0.75, 0.75, 0.2722], ["P", 0.125, 0.375, 0.2268], ["P", 0.375, 0.125, 0.2268], ["P", 0.125, 0.875, 0.2268], ["P", 0.375, 0.625, 0.2268], ["P", 0.625, 0.375, 0.2268], ["P", 0.875, 0.125, 0.2268], ["P", 0.625, 0.875, 0.2268], ["P", 0.875, 0.625, 0.2268], ["Ga", 0.0, 0.25, 0.1815], ["Ga", 0.25, 0.0, 0.1815], ["Ga", 0.0, 0.75, 0.1815], ["Ga", 0.25, 0.5, 0.1815], ["Ga", 0.5, 0.25, 0.1815], ["Ga", 0.75, 0.0, 0.1815], ["Ga", 0.5, 0.75, 0.1815], ["Ga", 0.75, 0.5, 0.1815], ["P", 0.125, 0.125, 0.1361], ["P", 0.375, 0.375, 0.1361], ["P", 0.125, 0.625, 0.1361], ["P", 0.375, 0.875, 0.1361], ["P", 0.625, 0.125, 0.1361], ["P", 0.875, 0.375, 0.1361], ["P", 0.625, 0.625, 0.1361], ["P", 0.875, 0.875, 0.1361], ["Ga", 0.9984, 0.0014, 0.088], ["Ga", 0.2534, 0.2437, 0.0913], ["Ga", 0.9975, 0.5039, 0.0928], ["Ga", 0.2478, 0.7488, 0.0908], ["Ga", 0.5029, 0.0021, 0.0887], ["Ga", 0.7507, 0.2469, 0.0864], ["Ga", 0.5077, 0.4976, 0.0894], ["Ga", 0.7423, 0.7574, 0.0892], ["P", 0.123, 0.3741, 0.0512], ["P", 0.3737, 0.1203, 0.0432], ["P", 0.118, 0.8661, 0.0437], ["P", 0.3824, 0.6308, 0.0466], ["P", 0.6292, 0.3757, 0.0393], ["P", 0.8777, 0.1205, 0.0357], ["P", 0.631, 0.8893, 0.0377], ["P", 0.8698, 0.6271, 0.0484], ["Ga", 0.9902, 0.279, 0.0], ["Ga", 0.251, 0.9832, 0.0001], ["Ga", 0.9788, 0.7504, 0.999], ["Ga", 0.2662, 0.4826, 0.0112], ["Ga", 0.4867, 0.2567, 0.9967], ["Ga", 0.7817, 0.9786, 0.9802], ["Ga", 0.4762, 0.7825, 0.0001], ["Ga", 0.7723, 0.4985, 0.9971], ["Hf", 0.38, 0.8648, 0.5479], ["O", 0.5189, 0.1192, 0.8494], ["Hf", 0.8917, 0.1068, 0.7575], ["O", 0.035, 0.4314, 0.7932], ["Hf", 0.3964, 0.3766, 0.5448], ["O", 0.2743, 0.3032, 0.7042], ["O", 0.7995, 0.0481, 0.8121], ["Hf", 0.8382, 0.3298, 0.6567], ["O", 0.0104, 0.0148, 0.6789], ["O", 0.185, 0.1583, 0.6181], ["O", 0.2647, 0.0116, 0.5611], ["O", 0.216, 0.0382, 0.8552], ["Hf", 0.8945, 0.3833, 0.8324], ["Hf", 0.7844, 0.7057, 0.8038], ["Hf", 0.29, 0.4951, 0.7219], ["Hf", 0.3842, 0.0194, 0.8257], ["Hf", 0.9856, 0.8435, 0.7172], ["O", 0.7632, 0.0495, 0.9264], ["Hf", 0.2634, 0.3383, 0.827], ["O", 0.8165, 0.2805, 0.7804], ["O", 0.1216, 0.1371, 0.4838], ["O", 0.9965, 0.0128, 0.8788], ["O", 0.6397, 0.6903, 0.6551], ["O", 0.7058, 0.9684, 0.5649], ["O", 0.3647, 0.369, 0.9808], ["O", 0.6625, 0.7828, 0.7589], ["O", 0.2537, 0.7436, 0.5227], ["O", 0.3403, 0.8601, 0.9709], ["O", 0.2987, 0.4641, 0.7837], ["O", 0.9043, 0.4125, 0.9746], ["O", 0.1625, 0.0485, 0.9562], ["O", 0.8035, 0.2285, 0.5137], ["Hf", 0.5047, 0.37, 0.6442], ["O", 0.7507, 0.7036, 0.572], ["Hf", 0.5623, 0.2604, 0.8856], ["O", 0.6999, 0.6708, 0.8636], ["O", 0.1754, 0.4476, 0.8762], ["O", 0.9481, 0.0339, 0.5885], ["Hf", 0.6314, 0.833, 0.6142], ["O", 0.0109, 0.9483, 0.7745], ["Hf", 0.5338, 0.6594, 0.7085], ["O", 0.3369, 0.273, 0.4986], ["O", 0.4282, 0.372, 0.853], ["Hf", 0.871, 0.3792, 0.5475], ["O", 0.4384, 0.9169, 0.4918], ["O", 0.5112, 0.7407, 0.5683], ["O", 0.3541, 0.677, 0.7293], ["O", 0.4845, 0.0212, 0.7584], ["O", 0.1559, 0.8177, 0.7011], ["O", 0.7748, 0.2134, 0.6036], ["Hf", 0.6938, 0.3933, 0.7462], ["Hf", 0.8427, 0.031, 0.6476], ["O", 0.334, 0.3299, 0.6094], ["Hf", 0.8786, 0.8746, 0.5518], ["O", 0.7423, 0.2818, 0.869], ["O", 0.0512, 0.1878, 0.7467], ["O", 0.546, 0.2874, 0.7478], ["Hf", 0.9794, 0.5376, 0.743], ["Hf", 0.6685, 0.1403, 0.5523], ["O", 0.7357, 0.5962, 0.9473], ["O", 0.8061, 0.5239, 0.7931], ["O", 0.2124, 0.5286, 0.955], ["O", 0.2783, 0.2492, 0.8936], ["Hf", 0.373, 0.1117, 0.6142], ["Hf", 0.3347, 0.7805, 0.906], ["O", 0.6629, 0.375, 0.6759], ["O", 0.3904, 0.6065, 0.8934], ["O", 0.8364, 0.8481, 0.6247], ["Hf", 0.5796, 0.6045, 0.9084], ["O", 0.4379, 0.5102, 0.6773], ["Hf", 0.6263, 0.9383, 0.7255], ["O", 0.9838, 0.2424, 0.8629], ["Hf", 0.8634, 0.697, 0.9078], ["Hf", 0.3097, 0.8666, 0.7266], ["O", 0.7299, 0.4593, 0.5228], ["Hf", 0.6176, 0.59, 0.5446], ["Hf", 0.4068, 0.1855, 0.7323], ["O", 0.4988, 0.1989, 0.5704], ["O", 0.9995, 0.7351, 0.5686], ["O", 0.8554, 0.444, 0.7094], ["O", 0.6173, 0.1187, 0.4834], ["O", 0.0281, 0.303, 0.6558], ["O", 0.0454, 0.2802, 0.5606], ["O", 0.5232, 0.7424, 0.9437], ["O", 0.8225, 0.175, 0.6941], ["O", 0.1734, 0.7862, 0.8764], ["O", 0.4735, 0.1896, 0.6635], ["Hf", 0.0502, 0.4711, 0.9268], ["O", 0.6279, 0.6515, 0.4778], ["O", 0.2643, 0.8981, 0.7882], ["Hf", 0.0914, 0.9052, 0.8362], ["O", 0.8245, 0.8382, 0.4913], ["O", 0.4614, 0.9499, 0.6039], ["O", 0.4249, 0.8752, 0.864], ["O", 0.8176, 0.9531, 0.7203], ["O", 0.4881, 0.8453, 0.6974], ["O", 0.0593, 0.5327, 0.6024], ["Hf", 0.3406, 0.4288, 0.9156], ["Hf", 0.0978, 0.0944, 0.5547], ["O", 0.2369, 0.4707, 0.5524], ["O", 0.5421, 0.4542, 0.5866], ["O", 0.2874, 0.0497, 0.6961], ["O", 0.0049, 0.6496, 0.9483], ["O", 0.66, 0.9796, 0.6589], ["O", 0.5391, 0.4331, 0.922], ["O", 0.3147, 0.1866, 0.7911], ["O", 0.5355, 0.1924, 0.9447], ["O", 0.9821, 0.4893, 0.5117], ["O", 0.1241, 0.5266, 0.7049], ["Hf", 0.1298, 0.1447, 0.9046], ["O", 0.4698, 0.5072, 0.5071], ["Hf", 0.837, 0.1116, 0.8713], ["Hf", 0.1182, 0.6084, 0.5403], ["Hf", 0.8982, 0.6484, 0.6191], ["O", 0.1227, 0.6245, 0.4711], ["O", 0.0184, 0.9567, 0.5157], ["O", 0.0749, 0.2884, 0.9462], ["O", 0.9169, 0.5217, 0.8815], ["Hf", 0.131, 0.1611, 0.6901], ["O", 0.9427, 0.7104, 0.7655], ["Hf", 0.145, 0.3634, 0.6073], ["O", 0.9056, 0.7827, 0.8498], ["O", 0.5994, 0.5446, 0.7515], ["O", 0.8661, 0.8346, 0.9614], ["O", 0.836, 0.466, 0.6075], ["O", 0.9359, 0.6844, 0.6808]]}, "structure_after_r2scan": {"lattice_angstrom": [[10.9, 0.0, 0.0], [0.0, 10.9, 0.0], [0.0, 0.0, 30.036]], "sites_fractional": [["Ga", 0.0252, 0.0126, 0.457], ["Ga", 0.2411, 0.2331, 0.4571], ["Ga", 0.0099, 0.515, 0.4499], ["Ga", 0.2433, 0.7404, 0.4574], ["Ga", 0.5131, 0.017, 0.4529], ["Ga", 0.7339, 0.2221, 0.4572], ["Ga", 0.5271, 0.5317, 0.4495], ["Ga", 0.7421, 0.754, 0.4507], ["P", 0.1284, 0.3724, 0.4109], ["P", 0.375, 0.1282, 0.4086], ["P", 0.1333, 0.8781, 0.4108], ["P", 0.377, 0.632, 0.4089], ["P", 0.6315, 0.3733, 0.412], ["P", 0.878, 0.1197, 0.4119], ["P", 0.6252, 0.8835, 0.4063], ["P", 0.8709, 0.6262, 0.4077], ["Ga", 0.9998, 0.25, 0.3647], ["Ga", 0.2539, 0.0013, 0.3631], ["Ga", 0.0022, 0.7522, 0.3643], ["Ga", 0.2508, 0.5002, 0.364], ["Ga", 0.5011, 0.2532, 0.3639], ["Ga", 0.7539, 0.0019, 0.3625], ["Ga", 0.5012, 0.7553, 0.3626], ["Ga", 0.7512, 0.4978, 0.3629], ["P", 0.125, 0.125, 0.3175], ["P", 0.375, 0.375, 0.3175], ["P", 0.125, 0.625, 0.3175], ["P", 0.375, 0.875, 0.3175], ["P", 0.625, 0.125, 0.3175], ["P", 0.875, 0.375, 0.3175], ["P", 0.625, 0.625, 0.3175], ["P", 0.875, 0.875, 0.3175], ["Ga", 0.0, 0.0, 0.2722], ["Ga", 0.25, 0.25, 0.2722], ["Ga", 0.0, 0.5, 0.2722], ["Ga", 0.25, 0.75, 0.2722], ["Ga", 0.5, 0.0, 0.2722], ["Ga", 0.75, 0.25, 0.2722], ["Ga", 0.5, 0.5, 0.2722], ["Ga", 0.75, 0.75, 0.2722], ["P", 0.125, 0.375, 0.2268], ["P", 0.375, 0.125, 0.2268], ["P", 0.125, 0.875, 0.2268], ["P", 0.375, 0.625, 0.2268], ["P", 0.625, 0.375, 0.2268], ["P", 0.875, 0.125, 0.2268], ["P", 0.625, 0.875, 0.2268], ["P", 0.875, 0.625, 0.2268], ["Ga", 0.0, 0.25, 0.1815], ["Ga", 0.25, 0.0, 0.1815], ["Ga", 0.0, 0.75, 0.1815], ["Ga", 0.25, 0.5, 0.1815], ["Ga", 0.5, 0.25, 0.1815], ["Ga", 0.75, 0.0, 0.1815], ["Ga", 0.5, 0.75, 0.1815], ["Ga", 0.75, 0.5, 0.1815], ["P", 0.125, 0.125, 0.1361], ["P", 0.375, 0.375, 0.1361], ["P", 0.125, 0.625, 0.1361], ["P", 0.375, 0.875, 0.1361], ["P", 0.625, 0.125, 0.1361], ["P", 0.875, 0.375, 0.1361], ["P", 0.625, 0.625, 0.1361], ["P", 0.875, 0.875, 0.1361], ["Ga", 0.996, 0.0007, 0.0886], ["Ga", 0.2523, 0.2442, 0.0917], ["Ga", 0.996, 0.5039, 0.093], ["Ga", 0.2461, 0.7494, 0.0908], ["Ga", 0.5005, 0.0037, 0.089], ["Ga", 0.7498, 0.2452, 0.0862], ["Ga", 0.5066, 0.4965, 0.09], ["Ga", 0.7421, 0.7561, 0.0899], ["P", 0.1187, 0.3711, 0.0517], ["P", 0.3685, 0.1197, 0.0426], ["P", 0.1103, 0.8629, 0.0443], ["P", 0.3791, 0.6261, 0.0478], ["P", 0.623, 0.3718, 0.0391], ["P", 0.8708, 0.1122, 0.0364], ["P", 0.6256, 0.8846, 0.0401], ["P", 0.8643, 0.6224, 0.0485], ["Ga", 0.9875, 0.2666, 0.0024], ["Ga", 0.2461, 0.9779, 0.0015], ["Ga", 0.9693, 0.7468, 0.9987], ["Ga", 0.2597, 0.4822, 0.0119], ["Ga", 0.4756, 0.2594, 0.9954], ["Ga", 0.7644, 0.9634, 0.9812], ["Ga", 0.4729, 0.7756, 0.0019], ["Ga", 0.7669, 0.4916, 0.9973], ["Hf", 0.3838, 0.8617, 0.5489], ["O", 0.5076, 0.1206, 0.8481], ["Hf", 0.9024, 0.0948, 0.7574], ["O", 0.047, 0.4007, 0.8022], ["Hf", 0.401, 0.3739, 0.5474], ["O", 0.2776, 0.3074, 0.7062], ["O", 0.8216, 0.031, 0.8153], ["Hf", 0.8495, 0.3272, 0.6576], ["O", 0.0253, 0.0111, 0.6788], ["O", 0.2022, 0.1713, 0.6168], ["O", 0.2669, 0.0008, 0.5668], ["O", 0.155, 0.0183, 0.8468], ["Hf", 0.884, 0.3622, 0.8375], ["Hf", 0.7635, 0.6801, 0.7977], ["Hf", 0.3046, 0.4974, 0.726], ["Hf", 0.3424, 0.0432, 0.8357], ["Hf", 0.9945, 0.8326, 0.7163], ["O", 0.7319, 0.0422, 0.93], ["Hf", 0.2334, 0.3322, 0.825], ["O", 0.8181, 0.2637, 0.7813], ["O", 0.1203, 0.139, 0.4834], ["O", 0.9604, 0.9947, 0.8923], ["O", 0.659, 0.6955, 0.6564], ["O", 0.7134, 0.9685, 0.5625], ["O", 0.356, 0.3736, 0.9789], ["O", 0.6586, 0.7868, 0.7563], ["O", 0.2594, 0.7402, 0.5225], ["O", 0.3283, 0.8423, 0.9768], ["O", 0.2989, 0.4649, 0.7876], ["O", 0.8994, 0.3999, 0.9773], ["O", 0.1701, 0.022, 0.9514], ["O", 0.8014, 0.2299, 0.5156], ["Hf", 0.5162, 0.3757, 0.6443], ["O", 0.7535, 0.7029, 0.5709], ["Hf", 0.5438, 0.2629, 0.8838], ["O", 0.6841, 0.6545, 0.8595], ["O", 0.1688, 0.4234, 0.8826], ["O", 0.963, 0.0351, 0.5876], ["Hf", 0.6407, 0.8313, 0.6116], ["O", 0.012, 0.9298, 0.7748], ["Hf", 0.5527, 0.6643, 0.7098], ["O", 0.3289, 0.256, 0.5075], ["O", 0.3987, 0.3667, 0.8585], ["Hf", 0.8782, 0.377, 0.5481], ["O", 0.4391, 0.9205, 0.4936], ["O", 0.5157, 0.737, 0.5688], ["O", 0.3751, 0.6793, 0.7333], ["O", 0.5291, 0.0505, 0.7456], ["O", 0.1689, 0.8151, 0.7066], ["O", 0.7848, 0.2104, 0.6048], ["Hf", 0.7069, 0.3887, 0.7475], ["Hf", 0.8596, 0.0298, 0.6454], ["O", 0.3419, 0.3637, 0.6143], ["Hf", 0.8878, 0.8762, 0.5498], ["O", 0.7285, 0.2769, 0.8688], ["O", 0.0612, 0.1765, 0.7476], ["O", 0.5399, 0.3188, 0.7523], ["Hf", 0.9927, 0.5174, 0.7523], ["Hf", 0.6693, 0.1401, 0.5546], ["O", 0.7284, 0.5838, 0.9459], ["O", 0.82, 0.4996, 0.797], ["O", 0.1998, 0.5355, 0.9574], ["O", 0.2576, 0.1957, 0.876], ["Hf", 0.3798, 0.0993, 0.6211], ["Hf", 0.2925, 0.788, 0.9111], ["O", 0.6771, 0.374, 0.6788], ["O", 0.3768, 0.6245, 0.8972], ["O", 0.8461, 0.8489, 0.6216], ["Hf", 0.5704, 0.6138, 0.9085], ["O", 0.4608, 0.5101, 0.6834], ["Hf", 0.64, 0.9397, 0.7177], ["O", 0.9629, 0.2232, 0.8708], ["Hf", 0.8542, 0.6774, 0.9078], ["Hf", 0.3293, 0.868, 0.7245], ["O", 0.7442, 0.467, 0.5217], ["Hf", 0.6234, 0.5884, 0.5428], ["Hf", 0.4219, 0.1945, 0.7341], ["O", 0.5033, 0.2036, 0.5762], ["O", 0.002, 0.7322, 0.5657], ["O", 0.8766, 0.4327, 0.7133], ["O", 0.6149, 0.1233, 0.4857], ["O", 0.0398, 0.303, 0.6573], ["O", 0.0498, 0.2799, 0.5617], ["O", 0.5364, 0.7478, 0.9478], ["O", 0.8362, 0.1702, 0.6942], ["O", 0.1354, 0.7806, 0.8787], ["O", 0.4807, 0.2019, 0.6651], ["Hf", 0.0428, 0.4575, 0.9319], ["O", 0.6247, 0.6536, 0.477], ["O", 0.3266, 0.928, 0.7836], ["Hf", 0.026, 0.8908, 0.8419], ["O", 0.8303, 0.8396, 0.4898], ["O", 0.4727, 0.9471, 0.6036], ["O", 0.3787, 0.903, 0.8776], ["O", 0.8304, 0.9465, 0.7176], ["O", 0.4972, 0.8441, 0.6915], ["O", 0.0672, 0.5354, 0.6025], ["Hf", 0.3357, 0.4505, 0.9152], ["Hf", 0.1104, 0.097, 0.5535], ["O", 0.2397, 0.4673, 0.55], ["O", 0.5557, 0.4558, 0.5862], ["O", 0.3042, 0.0503, 0.6885], ["O", 0.9915, 0.6378, 0.9502], ["O", 0.6744, 0.9848, 0.6532], ["O", 0.5288, 0.4424, 0.9204], ["O", 0.311, 0.1911, 0.7884], ["O", 0.5145, 0.1971, 0.9422], ["O", 0.9901, 0.4849, 0.5115], ["O", 0.1354, 0.5348, 0.7144], ["Hf", 0.1086, 0.1235, 0.9036], ["O", 0.4768, 0.4941, 0.5062], ["Hf", 0.8123, 0.0999, 0.8755], ["Hf", 0.1234, 0.6065, 0.539], ["Hf", 0.9034, 0.6488, 0.6169], ["O", 0.12, 0.6303, 0.4702], ["O", 0.0282, 0.9561, 0.5151], ["O", 0.0765, 0.2715, 0.9494], ["O", 0.9144, 0.5036, 0.8846], ["Hf", 0.1419, 0.1647, 0.6898], ["O", 0.9308, 0.6914, 0.7634], ["Hf", 0.1542, 0.3686, 0.607], ["O", 0.8811, 0.7623, 0.8483], ["O", 0.6429, 0.5615, 0.7551], ["O", 0.8528, 0.8237, 0.9616], ["O", 0.8455, 0.462, 0.6084], ["O", 0.949, 0.6881, 0.6764]]}, "definitions": "The barrier for holes is the channel's valence edge less the insulator's, and that for electrons is the insulator's conduction edge less the channel's. By our own rule, the glass's valence edge passes over one filled level for every 20 anions, which in oxides usually puts it 0.2 to 0.7 eV under the highest, and with nitrogen can put it further. Its conduction edge passes over up to as many empty levels that are spread over fewer than ten atoms.", "run_times": ["r²SCAN and HSE06 on the channel's crystal in our DFT code (8 atoms): 15 s on 16 vCPUs (AMD EPYC).", "melt, quench and vibrations of the glass with PET-MAD, 6 runs (99 atoms): 858 to 1,550 s each on 4 vCPUs (AMD EPYC, Intel Xeon).", "r²SCAN relaxation of the glass in our DFT code, 6 runs (99 atoms): 121 to 575 s each on 16 vCPUs (AMD EPYC, Intel Xeon).", "levels of the glass in our DFT code, once with HSE06 and twice with dielectric-dependent PBE0, 6 runs (99 atoms): 457 to 883 s each on 16 vCPUs (AMD EPYC, Intel Xeon).", "melt and quench of the insulator on the channel with PET-MAD, 10 runs (214 atoms): 559 to 2,230 s each on 16 vCPUs (AMD EPYC, Intel Xeon).", "r²SCAN relaxation of the stack in our DFT code, 10 runs (214 atoms): 321 to 572 s each on 16 vCPUs (AMD EPYC, Intel Xeon)."]}